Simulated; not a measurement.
{"formula": "Pd5Sn2", "space_group": "Ibam", "property": "optical response and colour of a metal", "method": {"name": "r²SCAN", "program": "dft", "known_error": "In our tests on 21 metals, its reflectance near 633 nm missed the measured one by 4 percentage points in the median, but by 19 to 28 in copper, TiN and AuAl₂, and in an earlier test by 38 in VN."}, "notes": ["The spectrum is that of independent particles, without local fields or spin–orbit coupling. The free electrons' damping isn't calculated, but taken as 0.1 eV. The transitions between bands are smeared by 0.1 eV, and their lifetimes, which would smooth peaks and dips, are left out.", "A reflectance is a flat surface's at normal incidence, and the colour is that of its mirror reflection in daylight. They and ε are means over polarisations. The film is free-standing and has that mean ε, and the sunlight is AM1.5G. The sphere is far smaller than the wavelength, and a value for a range is a mean over photon energy.", "The lowest plasmon is taken as the first energy at which ε₁ rises through zero with an ε₂ under 2, or under 5 if that zero is sharp."], "values": {"unscreened_plasma_energy_of_free_electrons_eV": 4.96, "least_unscreened_plasma_energy_over_polarisations_eV": 4.28, "polarisation_of_plasmon_and_onset": "along a", "lowest_plasmon_eV": null, "interband_onset_eV": null, "reflectance_percent": {"450 nm": 51, "550 nm": 57, "633 nm": 58, "650 nm": 59}, "permittivity_at_633_nm": {"ε1": -5.3, "ε2": 17}, "interband_ε2": {"0.5 eV": 92, "0.75 eV": 45, "1 eV": 23, "1.25 eV": 17, "1.5 eV": 15, "2 eV": 16, "3 eV": 9.1, "5 eV": 5.8}, "plasmonic_quality_−ε1/ε2_at_633_nm": 0.32, "colour_CIELAB": {"L*": 80, "a*": 0, "b*": 5, "C*": 5}, "sunlight_absorbed_by_an_opaque_piece_percent": 35, "daylight_through_a_10_nm_film_percent": 29, "width_of_hyperbolic_range_eV": 0.0, "absorption_of_a_small_sphere_in_water_um2_per_um3": {"400 to 700 nm": 22, "700 to 1350 nm": 5.8}, "mean_interband_ε2_from_800_to_2500_nm": 33}, "structure": {"cell": {"a": 6.546, "b": 12.609, "c": 5.69}, "sites": [["Pd", "4a", 0, 0, 0.25], ["Pd", "8g", 0, 0.2303, 0.25], ["Pd", "8j", 0.1852, 0.4007, 0], ["Sn", "8j", 0.2215, 0.6191, 0]], "relaxed_in": "r²SCAN", "starting_structure": "a calculated one from the Alexandria database"}, "ground_state": {"method": "r²SCAN", "program": "dft", "energy_above_hull_meV_per_atom": 16, "magnetic_order": "none"}, "notes_on_the_results": {"notes": ["The free electrons' plasma energy is 4.96 eV (5.8 along a, 4.7 along b and 4.3 along c). The plasmon is given for light polarised along a, where the crystal conducts best. That polarisation's ε₁ first rises through zero at 4.57 eV, but with an ε₂ of 5.8 that is too damped to count as a plasmon. That polarisation has no plasmon up to 24 eV.", "For light polarised along a, the ε₂ of the transitions between bands is already over 1 at 0.3 eV, the lowest energy that is looked at, so no onset is given.", "At 633 nm, depending on the polarisation, it reflects 58% along a, 56% along b and 60% along c, a contrast of 4 points.", "The absorption of a small sphere of it in water has no strong, clear peak between 0.5 and 5 eV, but rises to 67 μm² per μm³ by 5 eV. The sphere's plasmon needs ε₁ near −3.5 and a small ε₂.", "From 4.57 eV to 6.04 eV, ε₁ is negative for one polarisation and positive for another, and that is the widest of several such stretches. But to count as hyperbolic it has to be larger in size than ε₂ in both, and no such range is 0.05 eV wide. Within that stretch it comes nearest at 5.12 eV, where ε is 0.55 + 6.0i along a, 0.46 + 5.9i along b and −0.55 + 5.5i along c."]}, "run_times": {"this_property": ["r²SCAN single point with independent-particle optics (14 atoms, 256 k-points, 241 bands, k·p interpolation between the k-points): 5.0 min on 4 vCPUs (AMD EPYC)."]}}